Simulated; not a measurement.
{"material": "β-Al₁.₅In₀.₅O₃/β-AlIn₀.₅Ga₀.₅O₃ on β-Al₁.₅In₀.₅O₃(001)", "family": "junctions of β-Ga₂O₃'s alloys", "design": {"substrate": "beta-Al1.5In0.5O3", "face": "001", "first": "beta-Al1.5In0.5O3", "second": "beta-AlIn0.5Ga0.5O3"}, "junction": "β-Al₁.₅In₀.₅O₃/β-AlIn₀.₅Ga₀.₅O₃ on β-Al₁.₅In₀.₅O₃(001)", "structure": "β-gallia", "substrate": "β-Al₁.₅In₀.₅O₃", "face": "(001)", "method": {"program": "dft", "version": "0.2.0 for most permittivities and relaxations of superlattices", "settings": "PAW at 520 eV. Each layer is relaxed in r²SCAN as a strained bulk crystal. Its band edges are those of a dielectric-dependent hybrid, which is PBE0 with its share of exact exchange set once to the inverse of the layer's electronic permittivity in r²SCAN. r²SCAN adds the shifts from a finer k-mesh and from spin–orbit coupling. The potentials at the atoms of an r²SCAN superlattice line up the two layers, whose middles are held while the interfaces relax, and the barriers are the mean of its two interfaces'."}, "check_against_measurements": {"summary": "The barrier for electrons was compared with 10 measured junctions of β-(Al,Ga)₂O₃ on β-Ga₂O₃ (Bhuiyan et al., 2020, 2021 and 2023; Wakabayashi et al., 2018), each a valence offset from photoemission plus measured gaps, with up to 52% Al, which was rounded to eighths. Its mean error was 0.07 eV in a value and 0.12 eV in a change between two junctions, but nine of the ten come from one laboratory and are uncertain by 0.15 to 0.2 eV, and four are on (100), which isn't offered here since its calculated value depends by up to 0.2 eV on where the alloy's cell is cut. The barrier for holes, on which the type of alignment rests, failed its check, and the face's effect, alloys with In or more Al, other substrates and the gaps are unchecked.", "properties": {"barrier for electrons": {"bar": "met", "least_change_taken_as_resolved": "0.2 eV"}}, "failed": {"barrier for holes": "an error in a change of 0.133 eV, against a bar of 0.06 and 0.125 for predicting no change"}}, "warnings": "An alloy is one small ordered cell, the interfaces are undoped, and the atoms don't vibrate. Whether a layer could be grown, or would relax its strain, separate or take another structure, is untested.", "definitions": "The barrier for electrons is the second layer's conduction edge less the first's, and that for holes is the first's valence edge less the second's. Of the four methods, the last is the result, and the only one that the check against measurements speaks of. The substrate only sets the lattice in the plane. Strain is positive under tension, against a lattice that in an alloy is interpolated linearly between calculated ones.", "barriers_from_the_first_layer_into_the_second_eV": {"r²SCAN": {"electrons": -0.611, "holes": -0.128}, "HSE06": {"electrons": -0.576, "holes": -0.164}, "dielectric-dependent hybrid": {"electrons": -0.654, "holes": -0.309}, "that hybrid with spin–orbit coupling": {"electrons": -0.654, "holes": -0.309}}, "calculated_alignment": "straddling (type I)", "layers": [{"material": "β-Al₁.₅In₀.₅O₃", "is_an_ordered_model_of_an_alloy": true, "strains_along_the_cell_vectors_in_the_plane_percent": [0.0, 0.0], "principal_strains_in_the_plane_percent": [0.0, 0.0], "strain_along_the_growth_percent": 0.66, "mean_bonds_A": {"In–O": 2.14, "Al–O": 1.969, "Al–O in tetrahedra": 1.774}, "electronic_permittivity_r2scan": 3.22, "share_of_exact_exchange": 0.311, "orbitals_of_the_edges_r2scan": {"valence": {"O 2p": 0.969, "Al 3p": 0.02}, "conduction": {"O 2s": 0.282, "O 2p": 0.093, "In 5s": 0.324, "In 5p": 0.02, "Al 3s": 0.274, "Al 3p": 0.008}}, "gap_eV": {"r²SCAN": 3.688, "HSE06": 4.748, "dielectric-dependent hybrid": 6.103, "that hybrid with spin–orbit coupling": 6.105}, "structure_before_relaxing_A": {"symbols": ["O", "O", "O", "O", "O", "O", "O", "O", "O", "O", "O", "O", "In", "Al", "In", "Al", "Al", "Al", "Al", "Al"], "cell": [[12.283, 0.0, 0.0], [0.0, 3.035, 0.0], [-1.299988, 0.0, 5.623701]], "positions": [[1.883696, 0.0, 0.618607], [8.025196, 1.5175, 0.618607], [5.758271, 0.0, 1.445291], [11.899771, 1.5175, 1.445291], [9.589946, 0.0, 2.457557], [3.448446, 1.5175, 2.457557], [1.393066, 0.0, 3.166144], [7.534566, 1.5175, 3.166144], [5.224741, 0.0, 4.17841], [-0.916759, 1.5175, 4.17841], [9.099316, 0.0, 5.005094], [2.957816, 1.5175, 5.005094], [7.698584, 0.0, 1.765842], [1.557084, 1.5175, 1.765842], [3.284428, 0.0, 3.857859], [9.425928, 1.5175, 3.857859], [10.911032, 0.0, 1.152859], [4.769532, 1.5175, 1.152859], [0.07198, 0.0, 4.470842], [6.21348, 1.5175, 4.470842]]}, "structure_after_relaxing_A": {"symbols": ["O", "O", "O", "O", "O", "O", "O", "O", "O", "O", "O", "O", "In", "Al", "In", "Al", "Al", "Al", "Al", "Al"], "cell": [[12.283, 0.0, 0.0], [0.0, 3.035, 0.0], [-1.245511, 0.0, 5.660854]], "positions": [[1.686564, -0.0, 0.547674], [8.065881, 1.5175, 0.523594], [5.5726, -0.0, 1.446389], [11.870953, 1.5175, 1.430601], [9.796638, 0.0, 2.56557], [3.317585, 1.5175, 2.233616], [1.24085, -0.0, 3.095284], [7.719904, 1.5175, 3.427238], [5.464888, 0.0, 4.214465], [-0.833464, 1.5175, 4.230254], [9.350925, 0.0, 5.11318], [2.971608, 1.5175, 5.13726], [7.7164, 0.0, 1.879726], [1.423045, 1.5175, 1.678106], [3.321088, -0.0, 3.781128], [9.614444, 1.5175, 3.982748], [10.989992, 0.0, 1.194553], [4.70456, 1.5175, 1.128054], [0.047496, -0.0, 4.466301], [6.332928, 1.5175, 4.5328]]}}, {"material": "β-AlIn₀.₅Ga₀.₅O₃", "is_an_ordered_model_of_an_alloy": true, "strains_along_the_cell_vectors_in_the_plane_percent": [-0.9, -1.08], "principal_strains_in_the_plane_percent": [-1.08, -0.9], "strain_along_the_growth_percent": 1.07, "mean_bonds_A": {"In–O": 2.13, "Al–O": 1.968, "Al–O in tetrahedra": 1.788, "Ga–O in tetrahedra": 1.828}, "electronic_permittivity_r2scan": 3.44, "share_of_exact_exchange": 0.291, "orbitals_of_the_edges_r2scan": {"valence": {"O 2s": 0.005, "O 2p": 0.97, "Al 3p": 0.017}, "conduction": {"O 2s": 0.266, "O 2p": 0.131, "In 5s": 0.241, "In 5p": 0.022, "Al 3s": 0.102, "Al 3p": 0.01, "Ga 4s": 0.226}}, "gap_eV": {"r²SCAN": 2.949, "HSE06": 4.008, "dielectric-dependent hybrid": 5.14, "that hybrid with spin–orbit coupling": 5.141}, "structure_before_relaxing_A": {"symbols": ["O", "O", "O", "O", "O", "O", "O", "O", "O", "O", "O", "O", "In", "Al", "In", "Al", "Al", "Ga", "Al", "Ga"], "cell": [[12.283, 0.0, 0.0], [0.0, 3.035, 0.0], [-1.312544, 0.0, 5.704782]], "positions": [[1.882315, 0.0, 0.627526], [8.023815, 1.5175, 0.627526], [5.755044, 0.0, 1.466129], [11.896544, 1.5175, 1.466129], [9.584459, 0.0, 2.49299], [3.442959, 1.5175, 2.49299], [1.385997, 0.0, 3.211792], [7.527497, 1.5175, 3.211792], [5.215412, 0.0, 4.238653], [-0.926088, 1.5175, 4.238653], [9.088141, 0.0, 5.077256], [2.946641, 1.5175, 5.077256], [7.694641, 0.0, 1.791301], [1.553141, 1.5175, 1.791301], [3.275815, 0.0, 3.91348], [9.417315, 1.5175, 3.91348], [10.908459, 0.0, 1.16948], [4.766959, 1.5175, 1.16948], [0.061998, 0.0, 4.535301], [6.203498, 1.5175, 4.535301]]}, "structure_after_relaxing_A": {"symbols": ["O", "O", "O", "O", "O", "O", "O", "O", "O", "O", "O", "O", "In", "Al", "In", "Al", "Al", "Ga", "Al", "Ga"], "cell": [[12.283, 0.0, 0.0], [0.0, 3.035, 0.0], [-1.273267, 0.0, 5.731518]], "positions": [[1.666885, -0.0, 0.562279], [8.192076, 1.5175, 0.574259], [5.661187, -0.0, 1.465571], [11.844331, 1.5175, 1.432377], [9.823623, 0.0, 2.615322], [3.254206, 1.5175, 2.283706], [1.186111, -0.0, 3.116196], [7.755527, 1.5175, 3.447812], [5.348546, 0.0, 4.265948], [-0.834598, 1.5175, 4.299142], [9.342848, 0.0, 5.16924], [2.817657, 1.5175, 5.157259], [7.765722, 0.0, 1.917785], [1.381606, 1.5175, 1.688181], [3.244012, -0.0, 3.813733], [9.628127, 1.5175, 4.043338], [10.970814, 0.0, 1.197196], [4.682222, 1.5175, 1.119657], [0.038919, -0.0, 4.534322], [6.327511, 1.5175, 4.611862]]}}], "superlattice": {"thicknesses_A": {"β-Al₁.₅In₀.₅O₃": 14.2, "β-AlIn₀.₅Ga₀.₅O₃": 14.3}, "atoms_held": [1, 4, 7, 10, 13, 16, 19, 21, 23, 25, 26, 28, 31, 34, 37, 39, 41, 44, 46, 48, 51, 53, 54, 56, 58, 60, 63, 66, 69, 72, 75, 78, 80, 82, 85, 88, 91, 93, 95, 98], "structure_before_relaxing_A": {"symbols": ["O", "O", "O", "O", "O", "O", "O", "O", "O", "O", "O", "O", "O", "O", "O", "O", "O", "O", "O", "O", "O", "O", "O", "O", "O", "O", "O", "O", "O", "O", "In", "In", "In", "Al", "Al", "Al", "In", "In", "Al", "Al", "Al", "Al", "Al", "Al", "Al", "Al", "Al", "Al", "Al", "Al", "O", "O", "O", "O", "O", "O", "O", "O", "O", "O", "O", "O", "O", "O", "O", "O", "O", "O", "O", "O", "O", "O", "O", "O", "O", "O", "O", "O", "O", "O", "In", "In", "Al", "Al", "In", "In", "In", "Al", "Al", "Al", "Al", "Al", "Ga", "Ga", "Al", "Al", "Al", "Ga", "Ga", "Ga"], "cell": [[12.283, 0.0, 0.0], [0.0, 3.035, 0.0], [5.986055, 0.0, 28.48093]], "positions": [[1.686564, 0.0, 0.547674], [12.724053, 0.0, 6.208528], [11.478542, 0.0, 11.869382], [8.065881, 1.5175, 0.523594], [6.82037, 1.5175, 6.184448], [5.574859, 1.5175, 11.845302], [5.5726, 0.0, 1.446389], [4.327089, 0.0, 7.107243], [3.081578, 0.0, 12.768097], [11.870953, 1.5175, 1.430601], [10.625442, 1.5175, 7.091455], [9.379931, 1.5175, 12.752309], [9.796638, 0.0, 2.56557], [8.551127, 0.0, 8.226424], [7.305616, 0.0, 13.887278], [3.317585, 1.5175, 2.233616], [2.072074, 1.5175, 7.89447], [13.109563, 1.5175, 13.555324], [1.24085, 0.0, 3.095284], [12.278339, 0.0, 8.756138], [7.719904, 1.5175, 3.427238], [6.474393, 1.5175, 9.088092], [5.464888, 0.0, 4.214465], [4.219377, 0.0, 9.875319], [11.449536, 1.5175, 4.230254], [10.204025, 1.5175, 9.891108], [9.350925, 0.0, 5.11318], [8.105414, 0.0, 10.774034], [2.971608, 1.5175, 5.13726], [14.009097, 1.5175, 10.798114], [7.7164, 0.0, 1.879726], [6.470889, 0.0, 7.54058], [5.225378, 0.0, 13.201434], [1.423045, 1.5175, 1.678106], [12.460534, 1.5175, 7.33896], [11.215023, 1.5175, 12.999814], [3.321088, 0.0, 3.781128], [2.075577, 0.0, 9.441982], [9.614444, 1.5175, 3.982748], [8.368933, 1.5175, 9.643602], [10.989992, 0.0, 1.194553], [9.744481, 0.0, 6.855407], [8.49897, 0.0, 12.516261], [4.70456, 1.5175, 1.128054], [3.459049, 1.5175, 6.788908], [14.496538, 1.5175, 12.449762], [12.330496, 0.0, 4.466301], [11.084985, 0.0, 10.127155], [6.332928, 1.5175, 4.5328], [5.087417, 1.5175, 10.193654], [10.199474, 0.0, 17.580173], [8.926207, 0.0, 23.311691], [4.441665, 1.5175, 17.592153], [15.451398, 1.5175, 23.323671], [14.193776, 0.0, 18.483465], [12.920509, 0.0, 24.214983], [8.09392, 1.5175, 18.450271], [6.820653, 1.5175, 24.181789], [6.073212, 0.0, 19.633216], [17.082945, 0.0, 25.364734], [11.786795, 1.5175, 19.3016], [10.513528, 1.5175, 25.033118], [10.991967, 0.0, 14.402572], [9.7187, 0.0, 20.13409], [8.445433, 0.0, 25.865608], [5.278383, 1.5175, 14.734188], [16.288116, 1.5175, 20.465706], [15.014849, 1.5175, 26.197224], [15.154402, 0.0, 15.552324], [13.881135, 0.0, 21.283842], [12.607868, 0.0, 27.01536], [8.971258, 1.5175, 15.585518], [7.697991, 1.5175, 21.317036], [6.424724, 1.5175, 27.048554], [6.865704, 0.0, 16.455616], [5.592437, 0.0, 22.187134], [16.60217, 0.0, 27.918652], [12.623513, 1.5175, 16.443635], [11.350246, 1.5175, 22.175153], [10.076979, 1.5175, 27.906671], [4.015311, 0.0, 18.935679], [15.025044, 0.0, 24.667197], [9.914195, 1.5175, 18.706075], [8.640928, 1.5175, 24.437593], [13.049868, 0.0, 15.100109], [11.776601, 0.0, 20.831627], [10.503334, 0.0, 26.563145], [7.150983, 1.5175, 15.329714], [5.877716, 1.5175, 21.061232], [16.887449, 1.5175, 26.79275], [7.220403, 0.0, 18.21509], [5.947136, 0.0, 23.946608], [13.214811, 1.5175, 18.137551], [11.941544, 1.5175, 23.869069], [9.844775, 0.0, 15.820698], [8.571508, 0.0, 21.552216], [7.298241, 0.0, 27.283734], [3.850367, 1.5175, 15.898238], [14.8601, 1.5175, 21.629756], [13.586833, 1.5175, 27.361274]]}, "structure_after_relaxing_A": {"symbols": ["O", "O", "O", "O", "O", "O", "O", "O", "O", "O", "O", "O", "O", "O", "O", "O", "O", "O", "O", "O", "O", "O", "O", "O", "O", "O", "O", "O", "O", "O", "In", "In", "In", "Al", "Al", "Al", "In", "In", "Al", "Al", "Al", "Al", "Al", "Al", "Al", "Al", "Al", "Al", "Al", "Al", "O", "O", "O", "O", "O", "O", "O", "O", "O", "O", "O", "O", "O", "O", "O", "O", "O", "O", "O", "O", "O", "O", "O", "O", "O", "O", "O", "O", "O", "O", "In", "In", "Al", "Al", "In", "In", "In", "Al", "Al", "Al", "Al", "Al", "Ga", "Ga", "Al", "Al", "Al", "Ga", "Ga", "Ga"], "cell": [[12.283, 0.0, 0.0], [0.0, 3.035, 0.0], [5.986055, 0.0, 28.48093]], "positions": [[1.685437, 0.0, 0.539804], [12.724053, 0.0, 6.208528], [11.478052, 0.0, 11.865462], [8.138481, 1.5175, 0.564447], [6.82037, 1.5175, 6.184448], [5.582878, 1.5175, 11.836629], [5.577993, 0.0, 1.410583], [4.327089, 0.0, 7.107243], [3.089541, -0.0, 12.797709], [11.864519, 1.5175, 1.423148], [10.625442, 1.5175, 7.091455], [9.379636, 1.5175, 12.744209], [9.80016, -0.0, 2.572164], [8.551127, 0.0, 8.226424], [7.323784, 0.0, 13.89497], [3.321278, 1.5175, 2.230897], [2.072074, 1.5175, 7.89447], [13.100652, 1.5175, 13.548514], [1.239225, 0.0, 3.091372], [12.278339, 0.0, 8.756138], [7.721099, 1.5175, 3.434335], [6.474393, 1.5175, 9.088092], [5.467956, 0.0, 4.202068], [4.219377, 0.0, 9.875319], [11.452339, 1.5175, 4.232565], [10.204025, 1.5175, 9.891108], [9.350925, 0.0, 5.11318], [8.105437, 0.0, 10.773337], [2.971608, 1.5175, 5.13726], [14.032041, 1.5175, 10.806246], [7.711053, -0.0, 1.900724], [6.470889, 0.0, 7.54058], [5.246929, 0.0, 13.191408], [1.418195, 1.5175, 1.668037], [12.460534, 1.5175, 7.33896], [11.206247, 1.5175, 12.993693], [3.316232, 0.0, 3.777635], [2.075577, 0.0, 9.441982], [9.621889, 1.5175, 3.98158], [8.368933, 1.5175, 9.643602], [10.980826, 0.0, 1.181654], [9.744481, 0.0, 6.855407], [8.502541, 0.0, 12.516788], [4.694537, 1.5175, 1.107857], [3.459049, 1.5175, 6.788908], [14.506182, 1.5175, 12.46379], [12.330496, 0.0, 4.466301], [11.082999, 0.0, 10.126011], [6.332928, 1.5175, 4.5328], [5.086206, 1.5175, 10.189086], [10.200208, 0.0, 17.579164], [8.926207, 0.0, 23.311691], [4.464766, 1.5175, 17.600591], [15.451398, 1.5175, 23.323671], [14.193776, 0.0, 18.483465], [12.925052, 0.0, 24.195531], [8.09392, 1.5175, 18.450271], [6.823757, 1.5175, 24.184667], [6.073212, 0.0, 19.633216], [17.081681, 0.0, 25.361359], [11.786795, 1.5175, 19.3016], [10.514588, 1.5175, 25.04044], [11.010617, 0.0, 14.409387], [9.7187, 0.0, 20.13409], [8.449314, -0.0, 25.87329], [5.268534, 1.5175, 14.725764], [16.288116, 1.5175, 20.465706], [15.018938, 1.5175, 26.192452], [15.162295, -0.0, 15.587202], [13.881135, 0.0, 21.283842], [12.615267, 0.0, 26.970361], [8.971474, 1.5175, 15.57712], [7.697991, 1.5175, 21.317036], [6.417209, 1.5175, 27.041218], [6.864191, 0.0, 16.451133], [5.592437, 0.0, 22.187134], [16.600002, 0.0, 27.911615], [12.632374, 1.5175, 16.43383], [11.350246, 1.5175, 22.175153], [10.15649, 1.5175, 27.948842], [4.015311, 0.0, 18.935679], [15.02075, 0.0, 24.662571], [9.914195, 1.5175, 18.706075], [8.648821, 1.5175, 24.435405], [13.072783, 0.0, 15.090112], [11.776601, 0.0, 20.831627], [10.498507, -0.0, 26.584649], [7.142816, 1.5175, 15.322774], [5.877716, 1.5175, 21.061232], [16.881919, 1.5175, 26.782377], [7.217843, 0.0, 18.213357], [5.947136, 0.0, 23.946608], [13.213512, 1.5175, 18.132406], [11.941544, 1.5175, 23.869069], [9.849219, 0.0, 15.821119], [8.571508, 0.0, 21.552216], [7.287982, 0.0, 27.270437], [3.861919, 1.5175, 15.912311], [14.8601, 1.5175, 21.629756], [13.576379, 1.5175, 27.337903]]}}, "run_times": ["r²SCAN relaxation of a strained layer in the DFT code (20 atoms): 17 s on 16 vCPUs (AMD EPYC).", "r²SCAN bands and permittivity of a strained layer in the DFT code (20 atoms): 182 s on 16 vCPUs (AMD EPYC).", "r²SCAN, HSE06, dielectric-dependent hybrid and spin–orbit levels of a strained layer in the DFT code (20 atoms): 105 s on 16 vCPUs (Intel Xeon).", "r²SCAN relaxation of a strained layer in the DFT code (20 atoms): 44 s on 16 vCPUs (Intel Xeon).", "r²SCAN bands and permittivity of a strained layer in the DFT code (20 atoms): 177 s on 16 vCPUs (AMD EPYC).", "r²SCAN, HSE06, dielectric-dependent hybrid and spin–orbit levels of a strained layer in the DFT code (20 atoms): 150 s on 16 vCPUs (Intel Xeon).", "r²SCAN relaxation of the superlattice (100 atoms): 99 s on 16 vCPUs (AMD EPYC)."]}